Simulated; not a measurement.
{"formula": "Bi4V2O11", "space_group": "Cm", "property": "Seebeck coefficient against doping and temperature", "of": {"carriers": "electrons"}, "method": {"name": "Boltzmann equation at a constant relaxation time, on HSE06's bands with spin–orbit coupling, as our own script fitted them to its levels and r²SCAN's", "program": "The DFT code and BoltzTraP2 26.3.1"}, "notes": ["BoltzTraP2 interpolated the bands from 185 k-points that symmetry leaves distinct, and misses further points near the edges by about 2 meV.", "Each mass is that of one parabolic band with as many electrons and the same conductivity or Seebeck coefficient.", "The values without an axis are for grains of all orientations side by side. In so low a symmetry the axes are the conductivity's principal ones, which are found anew at each doping and temperature.", "While one sign of carrier conducts, the coefficient depends on how the relaxation time changes with energy, and not on its length. The second set of values has scattering in proportion to the density of states, which in doped crystals missed measurements by more, nearly always falling short, and sometimes had the wrong sign.", "The highest power factor is sought among the dopings of 10¹⁷ to 10²¹ per cm³ that give the coefficient the carriers' own sign, and leave the Fermi level within 0.5 eV of the gap.", "Doping only moves the Fermi level in the static crystal's bands, which is crude at 10²¹ per cm³. Phonon drag and polarons are left out, and whether the crystal can be so doped or so heated isn't calculated.", "The remaining notes are on the crystal's structure and ground state.", "With spin–orbit coupling a gap in r²SCAN is usually too narrow, so it needn't be nearer the real one than the gap without."], "caution": "Some of these results are doubtful; see the notes after them.", "values": {"net_doping_per_cm3": [1e+18, 1e+19, 1e+20, 1e+21], "seebeck_coefficient_microvolt_per_K": {"300 K": [-489, -295, -128, -31], "600 K": [-593, -396, -209, -73], "900 K": [-661, -463, -271, -114]}, "seebeck_coefficient_with_scattering_by_density_of_states_microvolt_per_K": {"300 K": [-418, -228, -73, 16], "600 K": [-518, -322, -138, 4], "900 K": [-581, -383, -191, -25]}, "seebeck_coefficient_by_axis_microvolt_per_K": {"best conducting": {"300 K": [-490, -296, -133, -30], "600 K": [-598, -401, -214, -73], "900 K": [-665, -467, -274, -116]}, "second": {"300 K": [-504, -310, -141, -30], "600 K": [-605, -408, -218, -72], "900 K": [-668, -470, -277, -114]}, "third": {"300 K": [-464, -268, -87, -44], "600 K": [-549, -351, -164, -75], "900 K": [-623, -425, -236, -107]}}, "conductivity_over_relaxation_time_1e18_per_ohm_m_s": {"300 K": [0.028, 0.28, 2.6, 15], "600 K": [0.023, 0.23, 2.1, 13], "900 K": [0.017, 0.17, 1.6, 11]}, "conductivity_over_relaxation_time_by_axis_1e18_per_ohm_m_s": {"best conducting": {"300 K": [0.037, 0.37, 3.4, 22], "600 K": [0.031, 0.31, 2.9, 19], "900 K": [0.024, 0.24, 2.2, 15]}, "second": {"300 K": [0.029, 0.29, 3.0, 19], "600 K": [0.027, 0.27, 2.6, 17], "900 K": [0.021, 0.21, 2.0, 14]}, "third": {"300 K": [0.018, 0.17, 1.3, 3.5], "600 K": [0.011, 0.11, 0.87, 3.5], "900 K": [0.0066, 0.065, 0.58, 3.1]}}, "fermi_level_above_the_conduction_band_bottom_eV": {"300 K": [-0.08, -0.02, 0.07, 0.26], "600 K": [-0.23, -0.11, 0.03, 0.23], "900 K": [-0.41, -0.23, -0.04, 0.19]}, "conductivity_mass_in_electron_masses": {"300 K": [1.0, 1.0, 1.1, 1.9], "600 K": [1.2, 1.2, 1.3, 2.2], "900 K": [1.7, 1.7, 1.8, 2.6]}, "seebeck_mass_in_electron_masses": {"300 K": [0.97, 0.98, 1.1, 1.0], "600 K": [1.1, 1.1, 1.1, 1.3], "900 K": [1.2, 1.2, 1.2, 1.4]}, "highest_power_factor_over_relaxation_time_1e10_W_per_m_K2_s": {"300 K": 4.2, "600 K": 10, "900 K": 16}, "doping_at_that_power_factor_per_cm3": {"300 K": 1e+20, "600 K": 2e+20, "900 K": 4e+20}, "seebeck_coefficient_at_that_power_factor_microvolt_per_K": {"300 K": -124, "600 K": -154, "900 K": -163}, "gap_of_these_bands_eV": 3.41}, "structure": {"cell": {"a": 5.68, "b": 15.153, "c": 5.63, "beta": 92.21}, "sites": [["Bi", "4b", 0, 0.1612, 0], ["Bi", "4b", 0.0706, 0.3238, 0.4774], ["V", "2a", 0.0725, 0, 0.5125], ["V", "2a", 0.502, 0, 0.9422], ["O", "2a", 0.2795, 0, 0.119], ["O", "2a", 0.3731, 0, 0.6435], ["O", "2a", 0.9185, 0, 0.7546], ["O", "4b", 0.132, 0.3988, -0.0022], ["O", "4b", 0.3007, 0.2471, 0.2246], ["O", "4b", 0.3202, 0.2501, 0.7071], ["O", "4b", 0.4914, 0.4023, 0.3817]], "relaxed_in": "r²SCAN", "starting_structure": "a calculated one from the Alexandria database"}, "ground_state": {"method": "r²SCAN", "program": "dft", "energy_above_hull_meV_per_atom": 17, "magnetic_order": "none"}, "notes_on_the_results": {"notes": ["The bands are r²SCAN's, corrected by a fit to HSE06's own levels at 51 k-points. Near the edges the fit misses a point that is left out of it by about 11 meV, on average.", "The bands have a gap of 3.41 eV, against a gap of 2.66 eV in r²SCAN with spin–orbit coupling.", "Within 0.3 eV of their bottom, the conduction bands have minima at a point near k = (0, 0.56, 0) (2 valleys, with one spin) and at the zone-boundary point k = (0, 1, 0) (one valley, 0.29 eV higher). Here k is in the reciprocal axes of the conventional cell. Valleys with a barrier of under 15 meV between them count as one. Where the coupling parts the spins, a valley that is named for a point may lie beside it.", "The remaining notes are on the crystal's structure and ground state.", "The crystal's relaxation moved far from the starting structure.", "Such an estimate is often off by about 10 meV per atom. The estimate rests on a structure that a learned potential relaxed, and DFT didn't.", "Another structure of this formula, one from the Materials Project in space group P2_1/c, lies 11 meV per atom below the crystal.", "Without spin–orbit coupling, a wide gap in r²SCAN of an oxide of Bi is typically within about 10% of the measured edge of absorption."], "on_the_method": {"known_error": "In our only tests with gaps over 1 eV in r²SCAN, on three oxides and TiCoSb, whose gaps reach 2.2 eV, it fell short of all 14 measured coefficients, typically by a third."}}, "run_times": {"this_property": ["r²SCAN+SOC single point with band energies, 5 runs (17 atoms, 36 k-points): from 25 s (bands at 9 k-points) to 51 s (bands at 64 k-points) on 16 vCPUs (AMD EPYC), summing to 3.5 min.", "Gaussian-process model of a hybrid's correction to the bands, 4 runs: 1 to 4 s each on 4 vCPUs (AMD EPYC), summing to 10 s.", "HSE06+SOC single point with band energies, 4 runs (17 atoms, 20 k-points, light settings): from 4.8 min (bands at 9 k-points) to 5.6 min (bands at 12 k-points) on 16 vCPUs (AMD EPYC), summing to 21 min.", "BoltzTraP2, band interpolation and Boltzmann transport (17 atoms, 24 bands, 185 irreducible k-points): 8 s on 4 vCPUs (AMD EPYC).", "BoltzTraP2, band interpolation and search for valleys (17 atoms, 24 bands, 185 irreducible k-points): 2 s on 4 vCPUs (AMD EPYC).", "Together these used 6.6 vCPU-hours."]}}